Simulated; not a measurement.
{"formula": "In2O3", "crystal": "In2O3", "space_group": "Ia-3", "property": "how much a point defect lowers the lattice thermal conductivity", "of": {"defect": "a vacancy on O's site", "site": "48e (0.0954, 0.1402, 0.6321)", "charge": 0, "unpaired_electrons": 0, "masses_amu": {"O": 16.0}, "1e20_per_cm3_as_percent_of_the_atoms": 0.13}, "series": ["Defects on O's site in In2O3, at a charge of 0, as scatterers of heat", "A vacancy on O's site in In2O3, at each charge, as a scatterer of heat", "A vacancy on O's site in different crystals, at a charge of 0, as a scatterer of heat"], "method": {"programs": "VASP 6.6.1 for the forces, phono3py 4.13 for three-phonon scattering and the Boltzmann equation, FourPhonon 1.3 for four-phonon scattering, and our own scripts for the sum over the three lowest branches, isotope scattering (by Tamura's formula), relaxations, force constants and T-matrix", "steps": ["The defect was relaxed in r²SCAN from only 3 starting structures, which ended within 0.01 eV of each other, and the lowest was kept, so a lower structure may have been missed. Its charge and spin were chosen to give a closed shell, and we haven't checked that this charge is the stable one at any Fermi level.", "It was relaxed in r²SCAN in supercells of 80 and 160 sites, and from r²SCAN's structure in HSE06 and in PBEsol in 80, each at that method's own lattice constants. Its distances and stretching constants are given for the large supercell in r²SCAN, and for the small one in the other two.", "In each of those, force constants were calculated for the first neighbours of the vacant site, and for any far-moved or spin-bearing atoms and their neighbours, by moves of ±0.02 Å, with symmetry used for equivalent atoms. In r²SCAN's small supercell that was done for the nearest 15 atoms, out to about the second neighbours, and every method takes the outer ones' part from there. HSE06 and PBEsol take the change from the small supercell to the large one from r²SCAN. Further out, to about 9 Å, the change in the force constants comes from the defect's strain and the pure crystal's third-order constants.", "Each phonon's rate of scattering is the T-matrix's, which holds to all orders for one defect in an endless crystal (after Mingo and others, 2010). It's averaged over the defect's orientations, multiplied by the concentration, and added to the phonon's other rates. A rate that is given for a frequency is a weighted mean over the phonons within about 12% of it, each scaled to it as the fourth power (or within about 20% and as the square, for the pure crystal's). So near a sharp resonance it can be far from the rate at that very frequency. Mass and bonds interfere, so their separate parts don't add up to the whole. A resonance here is a frequency at which one scattering channel's phase shift rises through an odd multiple of π/2, where that channel scatters as strongly as it can. It may be sharp or very broad, and is counted only if the shift goes on by at least 0.1π before it falls back. The shifts are found with the crystal's spectrum smoothed over about 0.2% of its highest frequency, so a resonance that needs a sharper feature of that spectrum, such as a flat band's edge, isn't counted. In 200 tests on coarser grids of frequencies and wavevectors, 96% gave the same result within 3%. In the others the lowest resonance moved by up to 60%, or was found on only one grid.", "The pure crystal was relaxed in each method, at 0 K and with no thermal expansion. HSE06's was relaxed in r²SCAN with the hybrid's change in the forces and stress added, as found in a supercell of 80 atoms.", "Its harmonic force constants come from moving each atom by ±0.02 Å, in r²SCAN in a supercell of 160 atoms. HSE06's and PBEsol's are those, plus the method's own difference from r²SCAN in 80 atoms. Each supercell has one k-point, away from Γ, and a cutoff of 420 eV. The dipoles' long-range part has VASP's Born charges in PBEsol, and the electronic permittivity in r²SCAN from our DFT code. It's multiplied by 1.06 in HSE06 and 0.88 in PBEsol, as fitted to their distant force constants.", "Its third- and fourth-order constants were fitted to the forces in small, randomly shaken supercells, in r²SCAN and in PBEsol. HSE06 has no fit of its own. It takes r²SCAN's, with the third order multiplied by 1.03, the ratio of the two methods' cubic forces in one shaken supercell.", "The conductivity is the lattice's alone, with three-phonon, four-phonon and natural isotope scattering, and is a mean over directions unless one is named. Relaxation times were summed over a mesh of 343 wavevectors, except in the three lowest branches, which our own script summed over 6,000 distinct ones that crowd towards Γ. There the three- and four-phonon rates are interpolated, with the three-phonon ones near Γ calculated on meshes two and four times as fine. For longer waves than were calculated, both are taken to fall as the square of the frequency. What the full solution of the Boltzmann equation adds to the relaxation times' result was taken from a mesh of 125 wavevectors, and the tunnelling between branches was added."], "known_error": "This method missed our pass mark against measurements at 300 K. For 11 impurities that give few free carriers, r²SCAN's added thermal resistivity is typically off by a factor of 1.6, either way, where the mark was 1.5. The worst three are off by 2.5 to 3, and the conductivity itself typically by 22%. Of 21 pairs of their samples that differ clearly, 15 are in the right order. A twelfth impurity gave no result. No oxide is in that check. The change in the force constants is cut off beyond the nearest atoms, in every method alike. Against r²SCAN's own forces for a frozen sound wave, on ten dopants, that put the bonds' part of the scattering off by about 10% in the middle of the acoustic band, and by a typical factor of 1.5 (2.7 at worst) at the lowest frequencies tested, either way. Against published calculations of 12 defects, r²SCAN's added resistivity is within 40% for nine. For three shallow dopants it's about two to four times smaller than theirs, which we haven't explained."}, "results": {"r²SCAN": {"mean_conductivity_at_300_K_W_per_m_K": {"pure": 12.9, "1e17 per cm³": 12.9, "1e18 per cm³": 12.8, "1e19 per cm³": 12.1, "1e20 per cm³": 9.25, "1e21 per cm³": 5.15}, "defects_per_cm3_that_lower_it_by": {"a tenth": 1.8e+19, "half": 4.7e+20}, "with_1e20_defects_per_cm3": {"fall_at_300_K_percent": 28, "added_thermal_resistivity_at_300_K_m_K_per_kW": 31, "other_conductivities_W_per_m_K": {"at 200 K": {"pure": 22.4, "with_defects": 13.7}, "at 400 K": {"pure": 9.29, "with_defects": 7.22}, "at 600 K": {"pure": 6.12, "with_defects": 5.17}, "with boundaries that limit free paths to 20 nm, at 300 K": {"pure": 3.85, "with_defects": 3.27}, "with boundaries that limit free paths to 100 nm, at 300 K": {"pure": 6.41, "with_defects": 4.76}, "with boundaries that limit free paths to 1000 nm, at 300 K": {"pure": 10.1, "with_defects": 7.02}}, "below_which_half_of_the_heat_is_carried_by_relaxation_times_at_300_K": {"frequency_THz": {"pure": 1.6}, "free_path_nm": {"pure": 140}}, "mean_scattering_rates_of_phonons_at_300_K_per_ns": {"0.5 THz": {"by_the_defects": 0.091, "in_the_pure_crystal": 4.0}, "1 THz": {"by_the_defects": 1.9, "in_the_pure_crystal": 14}, "1.5 THz": {"by_the_defects": 21, "in_the_pure_crystal": 30}, "2 THz": {"by_the_defects": 150, "in_the_pure_crystal": 52}, "3 THz": {"by_the_defects": 73, "in_the_pure_crystal": 110}, "4 THz": {"by_the_defects": 59, "in_the_pure_crystal": 190}}}, "lowest_resonance": {"frequency_THz": 2.0}, "the_neighbours_of_the_empty_site": [{"to": "1 In", "distance_Å": 2.08}, {"to": "1 In", "distance_Å": 2.2}, {"to": "1 In", "distance_Å": 2.29}, {"to": "1 In", "distance_Å": 2.31}], "O's_neighbours_in_the_pure_crystal": [{"to": "1 In", "distance_Å": 2.14, "stretching_constant_eV_per_Å2": 6.1}, {"to": "1 In", "distance_Å": 2.19, "stretching_constant_eV_per_Å2": 4.3}, {"to": "1 In", "distance_Å": 2.21, "stretching_constant_eV_per_Å2": 3.6}, {"to": "1 In", "distance_Å": 2.23, "stretching_constant_eV_per_Å2": 3.3}]}, "HSE06": {"mean_conductivity_at_300_K_W_per_m_K": {"pure": 12.3, "1e17 per cm³": 12.3, "1e18 per cm³": 12.2, "1e19 per cm³": 11.7, "1e20 per cm³": 9.13, "1e21 per cm³": 5.21}, "defects_per_cm3_that_lower_it_by": {"a tenth": 2.2e+19, "half": 5.6e+20}, "with_1e20_defects_per_cm3": {"fall_at_300_K_percent": 26, "added_thermal_resistivity_at_300_K_m_K_per_kW": 28, "other_conductivities_W_per_m_K": {"at 200 K": {"pure": 21.1, "with_defects": 13.6}, "at 400 K": {"pure": 8.93, "with_defects": 7.13}, "at 600 K": {"pure": 5.99, "with_defects": 5.15}, "with boundaries that limit free paths to 20 nm, at 300 K": {"pure": 3.85, "with_defects": 3.29}, "with boundaries that limit free paths to 100 nm, at 300 K": {"pure": 6.29, "with_defects": 4.77}, "with boundaries that limit free paths to 1000 nm, at 300 K": {"pure": 9.77, "with_defects": 7.01}}, "below_which_half_of_the_heat_is_carried_by_relaxation_times_at_300_K": {"frequency_THz": {"pure": 1.6}, "free_path_nm": {"pure": 130}}, "mean_scattering_rates_of_phonons_at_300_K_per_ns": {"0.5 THz": {"by_the_defects": 0.081, "in_the_pure_crystal": 4.2}, "1 THz": {"by_the_defects": 1.6, "in_the_pure_crystal": 14}, "1.5 THz": {"by_the_defects": 16, "in_the_pure_crystal": 32}, "2 THz": {"by_the_defects": 130, "in_the_pure_crystal": 55}, "3 THz": {"by_the_defects": 76, "in_the_pure_crystal": 120}, "4 THz": {"by_the_defects": 60, "in_the_pure_crystal": 210}}}, "lowest_resonance": {"frequency_THz": 2.0}, "the_neighbours_of_the_empty_site": [{"to": "1 In", "distance_Å": 2.02}, {"to": "1 In", "distance_Å": 2.17}, {"to": "1 In", "distance_Å": 2.26}, {"to": "1 In", "distance_Å": 2.29}], "O's_neighbours_in_the_pure_crystal": [{"to": "1 In", "distance_Å": 2.13, "stretching_constant_eV_per_Å2": 5.9}, {"to": "1 In", "distance_Å": 2.18, "stretching_constant_eV_per_Å2": 4.2}, {"to": "1 In", "distance_Å": 2.21, "stretching_constant_eV_per_Å2": 3.4}, {"to": "1 In", "distance_Å": 2.22, "stretching_constant_eV_per_Å2": 3.3}]}, "PBEsol": {"mean_conductivity_at_300_K_W_per_m_K": {"pure": 12.2, "1e17 per cm³": 12.2, "1e18 per cm³": 12.1, "1e19 per cm³": 11.3, "1e20 per cm³": 8.46, "1e21 per cm³": 4.53}, "defects_per_cm3_that_lower_it_by": {"a tenth": 1.5e+19, "half": 3.7e+20}, "with_1e20_defects_per_cm3": {"fall_at_300_K_percent": 31, "added_thermal_resistivity_at_300_K_m_K_per_kW": 36, "other_conductivities_W_per_m_K": {"at 200 K": {"pure": 21.1, "with_defects": 12.3}, "at 400 K": {"pure": 8.81, "with_defects": 6.66}, "at 600 K": {"pure": 5.85, "with_defects": 4.83}, "with boundaries that limit free paths to 20 nm, at 300 K": {"pure": 3.67, "with_defects": 3.16}, "with boundaries that limit free paths to 100 nm, at 300 K": {"pure": 6.1, "with_defects": 4.58}, "with boundaries that limit free paths to 1000 nm, at 300 K": {"pure": 9.62, "with_defects": 6.49}}, "below_which_half_of_the_heat_is_carried_by_relaxation_times_at_300_K": {"frequency_THz": {"pure": 1.5}, "free_path_nm": {"pure": 130}}, "mean_scattering_rates_of_phonons_at_300_K_per_ns": {"0.5 THz": {"by_the_defects": 0.11, "in_the_pure_crystal": 4.2}, "1 THz": {"by_the_defects": 3.3, "in_the_pure_crystal": 14}, "1.5 THz": {"by_the_defects": 120, "in_the_pure_crystal": 31}, "2 THz": {"by_the_defects": 53, "in_the_pure_crystal": 56}, "3 THz": {"by_the_defects": 65, "in_the_pure_crystal": 120}, "4 THz": {"by_the_defects": 49, "in_the_pure_crystal": 190}}}, "lowest_resonance": {"frequency_THz": 1.5}, "the_neighbours_of_the_empty_site": [{"to": "1 In", "distance_Å": 2.16}, {"to": "1 In", "distance_Å": 2.26}, {"to": "1 In", "distance_Å": 2.32}, {"to": "1 In", "distance_Å": 2.35}, {"to": "2 O", "distance_Å": 2.68}], "O's_neighbours_in_the_pure_crystal": [{"to": "1 In", "distance_Å": 2.14, "stretching_constant_eV_per_Å2": 5.8}, {"to": "1 In", "distance_Å": 2.19, "stretching_constant_eV_per_Å2": 4.2}, {"to": "1 In", "distance_Å": 2.21, "stretching_constant_eV_per_Å2": 3.5}, {"to": "1 In", "distance_Å": 2.23, "stretching_constant_eV_per_Å2": 3.3}]}}, "agreement": "At 300 K, 1e20 of these defects per cm³ lower the mean conductivity by 28% in r²SCAN, 26% in HSE06 and 31% in PBEsol. So the methods roughly agree on the added resistivity, whose largest value is 1.29 times the smallest. The lowest resonance is at 2.0 THz in r²SCAN, 2.0 THz in HSE06 and 1.5 THz in PBEsol.", "structure": {"host": {"cell_in_Å": {"r²SCAN": {"a": 10.176}, "HSE06": {"a": 10.151}, "PBEsol": {"a": 10.17}}, "sites_in_r²SCAN": [["In", "8a", 0.0, 0.0, 0.0], ["In", "24d", 0.2838, 0.0, 0.25], ["O", "48e", 0.0954, 0.1402, 0.6321]], "starting_structure": "a measured one from the Crystallography Open Database"}, "nearby_atoms_in_r²SCAN_in_Å_from_the_empty_site_with_x_along_a_and_y_in_the_plane_of_a_and_b": [["In", -0.96, 1.09, 1.49], ["In", -1.01, -1.43, -1.34], ["In", 1.62, 0.82, -1.39], ["In", 1.27, -1.49, 1.24], ["O", 2.69, -0.43, 0.07], ["O", 0.47, -0.1, 2.69], ["O", 0.37, -0.44, -2.69], ["O", 0.45, -2.72, -0.35], ["O", -1.92, 2.21, -0.04], ["O", -2.31, -0.47, 2.31], ["O", 0.46, 2.33, -2.32], ["O", -2.32, -2.4, 0.1], ["O", -2.4, -0.08, -2.32], ["O", 0.38, 2.68, 2.31], ["O", 2.71, 2.34, -0.38]]}, "notes": {"on all the methods": ["These values are for this defect alone, spread at random, with no clusters or precipitates. The higher concentrations may be far more than the crystal can dissolve.", "Spin–orbit coupling is left out.", "In r²SCAN, the added resistivity at 1e20 per cm³ changes by 3.4% without the finest mesh of wavevectors, by relaxation times, and by 3.7% if the second neighbours' own force constants come from the strain alone.", "The pure crystal's own force constants and scattering rates were calculated once beforehand, in 3,267 core-hours, which the runs below leave out."]}, "run_times": ["r²SCAN relaxation in VASP, 3 runs (79 atoms): 738 to 1,496 s each on 16 vCPUs (AMD EPYC, Intel Xeon).", "r²SCAN force constants in VASP, 5 runs (79 atoms): 1,940 to 3,415 s each on 16 vCPUs (AMD EPYC, Intel Xeon).", "the change in the force constants, and the supercell's stability, 4 runs: 2 to 3 s each on 4 vCPUs (AMD EPYC).", "r²SCAN relaxation in VASP, 2 runs (159 atoms): 745 to 1,950 s each on 32 vCPUs (AMD EPYC, Intel Xeon).", "r²SCAN force constants in VASP, 4 runs (159 atoms): 2,008 to 3,092 s each on 32 vCPUs (AMD EPYC, Intel Xeon).", "the T-matrix, and the Boltzmann equation in phono3py, 3 runs: 217 to 276 s each on 16 vCPUs (AMD EPYC).", "the scattering's phase shifts, for any resonances, 3 runs: 88 to 105 s each on 16 vCPUs (AMD EPYC, Intel Xeon).", "HSE06 relaxation in VASP (79 atoms): 931 s on 32 vCPUs (AMD EPYC).", "HSE06 force constants in VASP, 4 runs (79 atoms): 1,805 to 2,216 s each on 32 vCPUs (AMD EPYC).", "PBEsol relaxation in VASP (79 atoms): 320 s on 16 vCPUs (Intel Xeon).", "PBEsol force constants in VASP (79 atoms): 1,531 s on 16 vCPUs (AMD EPYC)."]}